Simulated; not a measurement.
{"formula": "ScRuSb", "space_group": "P-62m", "property": "electric field gradients and quadrupole couplings", "method": {"name": "r²SCAN", "program": "dft", "known_error": "In our tests on 74 crystals, 83 quadrupole couplings of various elements lay typically 10% from the measured ones, and within 25% four times in five, though small ones can be far off."}, "notes": ["The gradients are for atoms at rest. Vzz is the tensor's principal value of largest size. A coupling is the size of eQVzz/h, for the isotope's tabulated quadrupole moment Q (Stone, IAEA, INDC(NDS)-0833, 2021). A site's number counts its element's sites in the structure's order.", "Spin–orbit coupling is left out, which can move the gradients at and beside Sb. In our tests it moved some heavy elements' by next to nothing, and Bi's in Bi₂Se₃ by over half."], "caution": "Some of these results are doubtful; see the notes after them.", "values": {"sites": {"Sc": {"Vzz_1e21_V_per_m2": -1.21, "asymmetry": 0.64, "isotope": "45Sc", "quadrupole_coupling_size_MHz": 6.41, "highest_NQR_line_MHz": 1.31}, "Ru": {"Vzz_1e21_V_per_m2": -1.37, "asymmetry": 0.65, "isotope": "101Ru", "quadrupole_coupling_size_MHz": 15.3, "highest_NQR_line_MHz": 4.28}, "Sb1": {"Vzz_1e21_V_per_m2": -7.93, "asymmetry": 0.0, "Vzz_axis": "along c", "isotope": "121Sb", "quadrupole_coupling_size_MHz": 104, "highest_NQR_line_MHz": 31.2}, "Sb2": {"Vzz_1e21_V_per_m2": -5.36, "asymmetry": 0.0, "Vzz_axis": "along c", "isotope": "121Sb", "quadrupole_coupling_size_MHz": 70.4, "highest_NQR_line_MHz": 21.1}}}, "structure": {"cell": {"a": 6.975, "c": 4.018}, "sites": [["Sc", "3f", 0.416, 0, 0], ["Ru", "3g", 0.7569, 0, 0.5], ["Sb", "1a", 0, 0, 0], ["Sb", "2d", "1/3", "2/3", 0.5]], "relaxed_in": "r²SCAN", "starting_structure": "a calculated one from the Alexandria database"}, "ground_state": {"method": "r²SCAN", "program": "dft", "energy_above_hull_meV_per_atom": 68, "magnetic_order": "none"}, "notes_on_the_results": {"notes": ["By Löwdin's projections, Sb1's p orbital along the axis of Vzz holds 1.14 electrons, and the two across it 1.16 each on average; Sb2's p orbital along the axis of Vzz holds 1.33 electrons, and the two across it 1.26 each on average. These counts move charge from anions to cations, so they compare only between sites with like neighbours, and to about 0.03 electron. In our tests an imbalance of under 0.2 electron followed the gradient poorly.", "At Sc and Ru, a coarser mesh of k-points may change the gradient by up to a quarter, or by 0.04 × 10²¹ V/m² where it is small."]}, "run_times": {"this_property": ["r²SCAN single point with electric field gradients (9 atoms, 2,880 k-points): 17 s on 16 vCPUs (AMD EPYC).", "r²SCAN single point with electric field gradients (9 atoms, 1,296 k-points): 26 s on 4 vCPUs (AMD EPYC).", "r²SCAN single point (9 atoms, 588 k-points): 31 s on 4 vCPUs (AMD EPYC).", "Together these used 8.3 vCPU-minutes."]}}